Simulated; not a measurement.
{"formula": "Ba3Rh4Zn2", "space_group": "C2/m", "property": "electric field gradients and quadrupole couplings", "method": {"name": "r²SCAN", "program": "dft", "known_error": "In our tests on 74 crystals, 83 quadrupole couplings of various elements lay typically 10% from the measured ones, and within 25% four times in five, though small ones can be far off."}, "notes": ["The gradients are for atoms at rest. Vzz is the tensor's principal value of largest size. A coupling is the size of eQVzz/h, for the isotope's tabulated quadrupole moment Q (Stone, IAEA, INDC(NDS)-0833, 2021). A site's number counts its element's sites in the structure's order."], "values": {"sites": {"Ba1": {"Vzz_1e21_V_per_m2": -14.9, "asymmetry": 0.08, "isotope": "137Ba", "quadrupole_coupling_size_MHz": 84.8, "highest_NQR_line_MHz": 42.5}, "Ba2": {"Vzz_1e21_V_per_m2": -10.1, "asymmetry": 0.72, "isotope": "137Ba", "quadrupole_coupling_size_MHz": 57.8, "highest_NQR_line_MHz": 31.3}, "Rh1": {"Vzz_1e21_V_per_m2": -8.75, "asymmetry": 0.22}, "Rh2": {"Vzz_1e21_V_per_m2": 2.33, "asymmetry": 0.65}, "Zn": {"Vzz_1e21_V_per_m2": 8.78, "asymmetry": 0.45, "Vzz_axis": "at 87° to its shortest bond (to Rh)", "isotope": "67Zn", "quadrupole_coupling_size_MHz": 25.9, "highest_NQR_line_MHz": 7.49}}}, "structure": {"cell": {"a": 11.365, "b": 4.379, "c": 8.793, "beta": 100.58}, "sites": [["Ba", "2a", 0, 0, 0], ["Ba", "4i", 0.3757, 0, 0.6191], ["Rh", "4i", 0.088, 0, 0.6446], ["Rh", "4i", 0.2433, 0, 0.9242], ["Zn", "4i", 0.3295, 0, 0.218]], "relaxed_in": "r²SCAN", "starting_structure": "a calculated one from the Alexandria database"}, "ground_state": {"method": "r²SCAN", "program": "dft", "energy_above_hull_meV_per_atom": 9, "magnetic_order": "none"}, "notes_on_the_results": {"notes": ["At Ba1, Ba2, Rh1 and Rh2, a coarser mesh of k-points may change the gradient by up to a quarter, or by 0.04 × 10²¹ V/m² where it is small."]}, "run_times": {"this_property": ["r²SCAN single point with electric field gradients, 2 runs (9 atoms): 20 s (800 k-points) and 35 s (1,920 k-points) on 16 vCPUs (AMD EPYC)."]}}